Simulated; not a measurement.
{"formula": "Li2Ag2MgCl6", "space_group": "C2/m", "property": "band gap", "method": {"name": "HSE06, without phonons or spin–orbit coupling, but for the values that name the coupling", "program": "dft"}, "notes": ["Coordinates of k are in the reciprocal axes of the conventional cell."], "structure": {"cell": {"a": 6.43, "b": 11.056, "c": 6.694, "beta": 108.09}, "sites": [["Li", "4g", 0, 0.3318, 0], ["Ag", "4h", 0, 0.1672, 0.5], ["Mg", "2a", 0, 0, 0], ["Cl", "4i", 0.2531, 0, 0.7839], ["Cl", "8j", 0.2304, 0.1648, 0.2232]], "relaxed_in": "r²SCAN", "starting_structure": "a calculated one from the Alexandria database"}, "values": {"band_gap_eV": 4.49, "gap_type": "indirect", "valence_top_at": "zone-boundary point k = (0, 1, 0)", "conduction_bottom_at": "Γ", "least_direct_gap_eV": 4.81, "least_direct_gap_at": "Γ", "band_gap_with_spin_orbit_eV": 4.46}, "ground_state": {"method": "r²SCAN", "program": "dft", "energy_above_hull_meV_per_atom": 21, "band_gap_eV": 3.55, "magnetic_order": "none"}, "notes_on_the_results": {"notes": ["The gap with spin–orbit coupling is HSE06's, less the 0.03 eV that the coupling takes from the gap in r²SCAN on this structure."], "on_the_method": {"known_error": "In our tests on ten ionic halides to which it gave 4 to 6 eV, HSE06 was 1.1 to 2.6 eV narrower than the measured band gap."}}, "run_times": {"this_property": ["HSE06 single point with band energies (11 atoms, 3×3×3 k-mesh, bands at 6 k-points): 17 s on 16 vCPUs (Intel Xeon).", "r²SCAN+SOC single point with band energies (11 atoms, 36 k-points, with a search for the band edges over many further k-points): 10 s on 16 vCPUs (AMD EPYC).", "Together these used 7.2 vCPU-minutes.", "Of these, the runs added for a study of the band edges with spin–orbit coupling (methods run: r²SCAN+SOC) used 2.7 vCPU-minutes.", "A calculation may also rest on runs that weren't added for it."]}}